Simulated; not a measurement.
{"material": "amorphous Sc₀.₆Al₀.₄O₁.₅ on Si", "family": "amorphous insulators on silicon, germanium and other cubic channels", "design": {"channel": "Si", "host": "Sc", "guest": "Al", "share": 0.4, "nitrogen": 0}, "what": "one periodic stack of amorphous Sc₀.₆Al₀.₄O₁.₅ and Si(001), with two interfaces", "formula": "Al20Sc30O91Si88", "method": "A stack is periodic, with two abrupt interfaces on Si(001), and has no native oxide, interlayer, hydrogen or fixed charge. The insulator has just enough extra anions to take the electrons of the faces' cut bonds. The insulator was melted and quenched between the faces by the learned potential PET-MAD, with every mass set to 25 u, under restraints that keep the channel whole, its back bonds free of anions, the anions apart and the film unpolarised. Then r²SCAN relaxed it for up to about eight steps at one k-point, with the channel's inner planes held, and lined up the two sides by the potentials at their atoms. The insulator's edges are medians over 6 cells of the glass alone, which PET-MAD quenched and r²SCAN relaxed. They are from PBE0 with 1/ε∞ of exact exchange, in one snapshot of PET-MAD's zero-point and 300 K vibrations. The channel's edges are HSE06's at r²SCAN's lattice, with the valence edge raised as spin–orbit coupling raises r²SCAN's. The code is our DFT code, but for the channel's lattice and spin–orbit shift and the glass's ε∞, which are VASP's.", "check_against_measurements": {"summary": "This method failed its check, against internal photoemission from one group on 12 channels and photoemission from seven groups on silicon. Between channels, a change in the insulator's conduction edge over the channel's valence edge was 0.68 eV off (root mean square), where 0.5 was allowed and predicting no change gives 0.70. A change of insulator was 0.69 eV off for electrons, against 0.64, and 0.87 for holes, against 0.92. Without silica, both were about twice as far off as predicting no change. Against internal photoemission, the conduction edges of insulators other than silica lay 0.5 eV too low on silicon, on average, and 0.5 eV too high on germanium. Barriers for holes were 0.7 eV too high on average, and Al₂O₃'s and HfO₂'s on silicon 0.9 to 2.3 eV too high. Nine of the alloy channels weren't compared, SiGe among them. The channel's gap, which the barrier for electrons subtracts, is unchecked, as are the density, the permittivity and the bonds.", "properties": {}}, "caveats": ["The potential feels no long-range field, and it sets where the ions near the interface end up, and so the interface's dipole. Melting eight pairs again in r²SCAN moved their mean barriers by up to 0.7 eV, and the standard errors leave that out.", "A stack has a gap if r²SCAN gives it over 0.3 eV at its one k-point. The others are averaged in, and the mean is unsound if they are the majority.", "By our own rule, a cell is partly crystallised if its cations' strongest Bragg peak is over half a perfect crystal's. Glassy ones have 0.15 to 0.4 of it, and some lie between.", "The hybrid's gaps of these glasses can miss those of real films by about 2 eV either way. Silica's is 9.9 eV against a measured 8.9 (Afanas'ev and Stesmans, 2000)."], "against_photoemission": "This very pair wasn't compared. In the check's Sc₂O₃ on Si, the insulator's conduction edge over the channel's valence edge is 0.33 eV below one group's measured value, and the barrier for holes is 0.51 eV above what follows from that group's gap of the insulator. This design may miss by another amount.", "this_stack": {"electron_barrier_ev": 1.35, "hole_barrier_ev": 3.985, "r2scan_gap_at_one_k_point_ev": 1.128}, "mean_of_all_stacks": {"electron_barrier_ev": 1.591, "hole_barrier_ev": 3.744, "percent_with_a_gap": 100.0}, "partly_crystallised": false, "strongest_bragg_peak_of_the_cations": 0.295, "mean_atom_of_the_channel_faces": {"bonds_to_insulator_anions": 2.0, "bonds_to_insulator_cations": 0.0, "bonds_along_the_face": 0.0, "share_with_under_four_bonds": 0.0}, "largest_force_left_ev_angstrom": 0.095, "quench_ps": 13.8, "structure_from_learned_potential": {"lattice_angstrom": [[10.88, 0.0, 0.0], [0.0, 10.88, 0.0], [0.0, 0.0, 31.731]], "sites_fractional": [["Si", 0.9721, 0.9836, 0.4325], ["Si", 0.2856, 0.2712, 0.4299], ["Si", 0.9876, 0.4901, 0.4303], ["Si", 0.2633, 0.785, 0.4336], ["Si", 0.4851, 0.9898, 0.4241], ["Si", 0.7664, 0.2914, 0.4359], ["Si", 0.4913, 0.4771, 0.4328], ["Si", 0.7569, 0.7818, 0.4366], ["Si", 0.1298, 0.3757, 0.3894], ["Si", 0.3826, 0.1357, 0.3828], ["Si", 0.1205, 0.8821, 0.3878], ["Si", 0.3756, 0.6284, 0.3935], ["Si", 0.6265, 0.3787, 0.3858], ["Si", 0.868, 0.134, 0.3925], ["Si", 0.6237, 0.8721, 0.3854], ["Si", 0.8701, 0.6333, 0.3912], ["Si", 0.001, 0.2496, 0.3461], ["Si", 0.2501, 0.004, 0.3437], ["Si", 0.9982, 0.7508, 0.3451], ["Si", 0.2514, 0.5048, 0.346], ["Si", 0.5082, 0.2548, 0.3411], ["Si", 0.7505, 0.0048, 0.3452], ["Si", 0.4976, 0.7453, 0.3445], ["Si", 0.7524, 0.5067, 0.3445], ["Si", 0.125, 0.125, 0.3], ["Si", 0.375, 0.375, 0.3], ["Si", 0.125, 0.625, 0.3], ["Si", 0.375, 0.875, 0.3], ["Si", 0.625, 0.125, 0.3], ["Si", 0.875, 0.375, 0.3], ["Si", 0.625, 0.625, 0.3], ["Si", 0.875, 0.875, 0.3], ["Si", 0.0, 0.0, 0.2572], ["Si", 0.25, 0.25, 0.2572], ["Si", 0.0, 0.5, 0.2572], ["Si", 0.25, 0.75, 0.2572], ["Si", 0.5, 0.0, 0.2572], ["Si", 0.75, 0.25, 0.2572], ["Si", 0.5, 0.5, 0.2572], ["Si", 0.75, 0.75, 0.2572], ["Si", 0.125, 0.375, 0.2143], ["Si", 0.375, 0.125, 0.2143], ["Si", 0.125, 0.875, 0.2143], ["Si", 0.375, 0.625, 0.2143], ["Si", 0.625, 0.375, 0.2143], ["Si", 0.875, 0.125, 0.2143], ["Si", 0.625, 0.875, 0.2143], ["Si", 0.875, 0.625, 0.2143], ["Si", 0.0, 0.25, 0.1714], ["Si", 0.25, 0.0, 0.1714], ["Si", 0.0, 0.75, 0.1714], ["Si", 0.25, 0.5, 0.1714], ["Si", 0.5, 0.25, 0.1714], ["Si", 0.75, 0.0, 0.1714], ["Si", 0.5, 0.75, 0.1714], ["Si", 0.75, 0.5, 0.1714], ["Si", 0.125, 0.125, 0.1286], ["Si", 0.375, 0.375, 0.1286], ["Si", 0.125, 0.625, 0.1286], ["Si", 0.375, 0.875, 0.1286], ["Si", 0.625, 0.125, 0.1286], ["Si", 0.875, 0.375, 0.1286], ["Si", 0.625, 0.625, 0.1286], ["Si", 0.875, 0.875, 0.1286], ["Si", 0.0006, 0.0032, 0.0865], ["Si", 0.2517, 0.2456, 0.0834], ["Si", 0.0056, 0.4989, 0.0846], ["Si", 0.2479, 0.7461, 0.0883], ["Si", 0.5004, 0.0018, 0.0836], ["Si", 0.7484, 0.2505, 0.086], ["Si", 0.5045, 0.4974, 0.0854], ["Si", 0.7472, 0.7506, 0.0849], ["Si", 0.131, 0.3741, 0.0399], ["Si", 0.3743, 0.1198, 0.037], ["Si", 0.123, 0.8691, 0.0468], ["Si", 0.3689, 0.6193, 0.0466], ["Si", 0.6305, 0.3738, 0.0405], ["Si", 0.8755, 0.1293, 0.044], ["Si", 0.6251, 0.8761, 0.04], ["Si", 0.8778, 0.6265, 0.0435], ["Si", 0.9823, 0.2685, 0.9999], ["Si", 0.2638, 0.9571, 0.0009], ["Si", 0.9781, 0.7752, 0.0019], ["Si", 0.2814, 0.4776, 0.9978], ["Si", 0.4902, 0.2665, 0.9966], ["Si", 0.7743, 0.9884, 0.9997], ["Si", 0.4728, 0.758, 0.0047], ["Si", 0.7811, 0.4828, 0.0003], ["O", 0.0374, 0.7318, 0.958], ["O", 0.2484, 0.1804, 0.8238], ["Sc", 0.5494, 0.5684, 0.693], ["O", 0.1774, 0.9741, 0.9588], ["Al", 0.4079, 0.8079, 0.7195], ["O", 0.028, 0.0224, 0.4792], ["O", 0.7033, 0.9126, 0.8308], ["Al", 0.0024, 0.5181, 0.5256], ["O", 0.0309, 0.529, 0.8809], ["O", 0.4566, 0.9448, 0.7496], ["O", 0.7039, 0.1228, 0.8722], ["O", 0.8298, 0.3255, 0.8151], ["Al", 0.5033, 0.615, 0.5625], ["O", 0.3768, 0.6365, 0.8629], ["O", 0.8669, 0.718, 0.6106], ["Al", 0.7291, 0.0501, 0.5791], ["Al", 0.5621, 0.0788, 0.7306], ["O", 0.1463, 0.0491, 0.5475], ["Sc", 0.5231, 0.3411, 0.7544], ["O", 0.2096, 0.2208, 0.6834], ["Sc", 0.2179, 0.0377, 0.6659], ["Sc", 0.0203, 0.6573, 0.8348], ["Sc", 0.073, 0.8437, 0.911], ["O", 0.1327, 0.4836, 0.7201], ["O", 0.9141, 0.5705, 0.7895], ["Sc", 0.916, 0.2938, 0.5851], ["Sc", 0.387, 0.0522, 0.8083], ["O", 0.5801, 0.5162, 0.4711], ["Sc", 0.8794, 0.9822, 0.8424], ["Sc", 0.0226, 0.8079, 0.607], ["O", 0.4095, 0.4221, 0.7062], ["Al", 0.3218, 0.3388, 0.6669], ["Sc", 0.5859, 0.8333, 0.7825], ["O", 0.2106, 0.7838, 0.4823], ["O", 0.927, 0.3617, 0.7327], ["O", 0.9501, 0.8703, 0.5511], ["O", 0.3663, 0.9581, 0.5303], ["O", 0.3557, 0.4176, 0.7867], ["O", 0.876, 0.1142, 0.5615], ["Sc", 0.7842, 0.5577, 0.6049], ["Al", 0.9097, 0.0396, 0.6555], ["Sc", 0.4038, 0.2606, 0.9001], ["O", 0.3714, 0.6549, 0.6929], ["Al", 0.1089, 0.5273, 0.6126], ["Sc", 0.688, 0.9016, 0.6796], ["Al", 0.8527, 0.9824, 0.7493], ["O", 0.082, 0.0267, 0.8881], ["O", 0.6737, 0.924, 0.5508], ["O", 0.6076, 0.1522, 0.5945], ["O", 0.2277, 0.9447, 0.8174], ["Al", 0.8209, 0.2456, 0.7139], ["O", 0.0082, 0.3663, 0.5431], ["Al", 0.2346, 0.3384, 0.8154], ["Sc", 0.87, 0.4706, 0.9083], ["O", 0.5479, 0.2239, 0.9497], ["Al", 0.9895, 0.02, 0.5348], ["O", 0.7556, 0.375, 0.5787], ["O", 0.1541, 0.5999, 0.7936], ["O", 0.8731, 0.9371, 0.6972], ["O", 0.2088, 0.4243, 0.6394], ["O", 0.6874, 0.9697, 0.7437], ["O", 0.5099, 0.4412, 0.8988], ["O", 0.2884, 0.398, 0.8646], ["O", 0.7641, 0.559, 0.8689], ["Sc", 0.5855, 0.3538, 0.604], ["Sc", 0.7886, 0.7648, 0.5448], ["O", 0.3895, 0.3752, 0.9864], ["O", 0.5511, 0.0356, 0.675], ["O", 0.5171, 0.6644, 0.9691], ["O", 0.218, 0.8365, 0.589], ["O", 0.0559, 0.9862, 0.6397], ["Sc", 0.739, 0.5078, 0.796], ["O", 0.5769, 0.7661, 0.7052], ["Sc", 0.5376, 0.8813, 0.5105], ["O", 0.6608, 0.2266, 0.7208], ["O", 0.4712, 0.1683, 0.766], ["O", 0.3605, 0.9062, 0.4412], ["Sc", 0.219, 0.5585, 0.894], ["O", 0.9177, 0.9036, 0.7902], ["Al", 0.9514, 0.2501, 0.7892], ["O", 0.8875, 0.3812, 0.9827], ["O", 0.736, 0.0578, 0.9561], ["O", 0.2668, 0.1997, 0.928], ["Sc", 0.5771, 0.9592, 0.8745], ["Sc", 0.2923, 0.5555, 0.7443], ["Al", 0.1377, 0.1135, 0.9328], ["O", 0.2354, 0.5333, 0.9539], ["O", 0.6383, 0.4964, 0.6439], ["O", 0.044, 0.5442, 0.4735], ["O", 0.8708, 0.8791, 0.4444], ["O", 0.4649, 0.884, 0.8309], ["O", 0.553, 0.0143, 0.4683], ["Sc", 0.3078, 0.7716, 0.8253], ["Sc", 0.4516, 0.4845, 0.8422], ["O", 0.1164, 0.6702, 0.64], ["Sc", 0.7457, 0.7404, 0.8562], ["O", 0.2487, 0.1777, 0.4674], ["O", 0.9224, 0.8128, 0.8708], ["O", 0.6524, 0.6656, 0.575], ["O", 0.3419, 0.0526, 0.6177], ["Al", 0.4897, 0.1169, 0.6309], ["O", 0.8788, 0.3912, 0.4431], ["O", 0.6988, 0.7673, 0.4841], ["O", 0.8782, 0.8835, 0.9883], ["O", 0.0228, 0.1969, 0.9578], ["O", 0.4457, 0.2709, 0.64], ["O", 0.4595, 0.1081, 0.8665], ["O", 0.6315, 0.4923, 0.7429], ["O", 0.5348, 0.4546, 0.5556], ["O", 0.5998, 0.3686, 0.8198], ["O", 0.8472, 0.5721, 0.5358], ["O", 0.0838, 0.352, 0.7949], ["Al", 0.7135, 0.2803, 0.8495], ["O", 0.9935, 0.1264, 0.8229], ["O", 0.6534, 0.6738, 0.8051], ["O", 0.9707, 0.4434, 0.6282], ["O", 0.7103, 0.2867, 0.4832], ["O", 0.383, 0.3769, 0.4468], ["O", 0.372, 0.6386, 0.595], ["O", 0.7635, 0.3183, 0.9033], ["O", 0.7768, 0.9896, 0.6285], ["Al", 0.1382, 0.0674, 0.8364], ["Sc", 0.2868, 0.727, 0.6414], ["Sc", 0.2306, 0.0125, 0.4874], ["O", 0.1146, 0.5924, 0.56], ["O", 0.8848, 0.1408, 0.7514], ["Al", 0.0376, 0.4885, 0.7656], ["Al", 0.2724, 0.9836, 0.5735], ["Sc", 0.0592, 0.3566, 0.6802], ["O", 0.9041, 0.2027, 0.6655], ["Sc", 0.5928, 0.5979, 0.9202], ["O", 0.382, 0.719, 0.7687], ["O", 0.4443, 0.7138, 0.5225], ["O", 0.6238, 0.7801, 0.8984], ["O", 0.3738, 0.8613, 0.987], ["Al", 0.6961, 0.1845, 0.9259], ["O", 0.1639, 0.7377, 0.8717], ["Sc", 0.2662, 0.716, 0.5401], ["O", 0.7476, 0.5422, 0.9542], ["O", 0.2974, 0.8816, 0.6845], ["Sc", 0.6899, 0.4446, 0.5144]]}, "structure_after_r2scan": {"lattice_angstrom": [[10.88, 0.0, 0.0], [0.0, 10.88, 0.0], [0.0, 0.0, 31.731]], "sites_fractional": [["Si", 0.9734, 0.9811, 0.43], ["Si", 0.2857, 0.2696, 0.4282], ["Si", 0.9863, 0.4892, 0.4274], ["Si", 0.2641, 0.7837, 0.4308], ["Si", 0.4855, 0.9887, 0.4222], ["Si", 0.7671, 0.2896, 0.4332], ["Si", 0.4902, 0.4757, 0.4305], ["Si", 0.7583, 0.7798, 0.4333], ["Si", 0.1294, 0.3739, 0.3885], ["Si", 0.3832, 0.1357, 0.3819], ["Si", 0.1215, 0.8808, 0.3861], ["Si", 0.3756, 0.6275, 0.3924], ["Si", 0.6264, 0.3775, 0.3846], ["Si", 0.8693, 0.1329, 0.3915], ["Si", 0.6234, 0.8715, 0.3839], ["Si", 0.8694, 0.6324, 0.3895], ["Si", 0.0011, 0.2492, 0.3451], ["Si", 0.2509, 0.004, 0.3429], ["Si", 0.9976, 0.7501, 0.344], ["Si", 0.2513, 0.5033, 0.3453], ["Si", 0.5081, 0.2546, 0.3402], ["Si", 0.7511, 0.0044, 0.3443], ["Si", 0.497, 0.7446, 0.3436], ["Si", 0.7517, 0.5056, 0.3434], ["Si", 0.125, 0.125, 0.3], ["Si", 0.375, 0.375, 0.3], ["Si", 0.125, 0.625, 0.3], ["Si", 0.375, 0.875, 0.3], ["Si", 0.625, 0.125, 0.3], ["Si", 0.875, 0.375, 0.3], ["Si", 0.625, 0.625, 0.3], ["Si", 0.875, 0.875, 0.3], ["Si", 0.0, 0.0, 0.2572], ["Si", 0.25, 0.25, 0.2572], ["Si", 0.0, 0.5, 0.2572], ["Si", 0.25, 0.75, 0.2572], ["Si", 0.5, 0.0, 0.2572], ["Si", 0.75, 0.25, 0.2572], ["Si", 0.5, 0.5, 0.2572], ["Si", 0.75, 0.75, 0.2572], ["Si", 0.125, 0.375, 0.2143], ["Si", 0.375, 0.125, 0.2143], ["Si", 0.125, 0.875, 0.2143], ["Si", 0.375, 0.625, 0.2143], ["Si", 0.625, 0.375, 0.2143], ["Si", 0.875, 0.125, 0.2143], ["Si", 0.625, 0.875, 0.2143], ["Si", 0.875, 0.625, 0.2143], ["Si", 0.0, 0.25, 0.1714], ["Si", 0.25, 0.0, 0.1714], ["Si", 0.0, 0.75, 0.1714], ["Si", 0.25, 0.5, 0.1714], ["Si", 0.5, 0.25, 0.1714], ["Si", 0.75, 0.0, 0.1714], ["Si", 0.5, 0.75, 0.1714], ["Si", 0.75, 0.5, 0.1714], ["Si", 0.125, 0.125, 0.1286], ["Si", 0.375, 0.375, 0.1286], ["Si", 0.125, 0.625, 0.1286], ["Si", 0.375, 0.875, 0.1286], ["Si", 0.625, 0.125, 0.1286], ["Si", 0.875, 0.375, 0.1286], ["Si", 0.625, 0.625, 0.1286], ["Si", 0.875, 0.875, 0.1286], ["Si", 0.0009, 0.0025, 0.086], ["Si", 0.2511, 0.2456, 0.083], ["Si", 0.0053, 0.4986, 0.0842], ["Si", 0.2483, 0.7446, 0.0876], ["Si", 0.5011, 0.0, 0.0831], ["Si", 0.7484, 0.2499, 0.0855], ["Si", 0.5037, 0.4975, 0.0851], ["Si", 0.7474, 0.7505, 0.0846], ["Si", 0.1291, 0.3726, 0.0387], ["Si", 0.3726, 0.1177, 0.0368], ["Si", 0.1217, 0.867, 0.046], ["Si", 0.3684, 0.617, 0.045], ["Si", 0.6288, 0.3728, 0.0395], ["Si", 0.8743, 0.1278, 0.0431], ["Si", 0.6252, 0.8743, 0.0387], ["Si", 0.8767, 0.6257, 0.0426], ["Si", 0.979, 0.2667, 0.9985], ["Si", 0.263, 0.9543, 0.0002], ["Si", 0.9771, 0.7736, 0.0007], ["Si", 0.2798, 0.4741, 0.9965], ["Si", 0.487, 0.2644, 0.9962], ["Si", 0.7749, 0.9867, 0.9984], ["Si", 0.4719, 0.7565, 0.0035], ["Si", 0.7788, 0.482, 0.9993], ["O", 0.034, 0.7271, 0.9562], ["O", 0.242, 0.1764, 0.8179], ["Sc", 0.5484, 0.5645, 0.6897], ["O", 0.1773, 0.9699, 0.9574], ["Al", 0.4087, 0.8047, 0.7172], ["O", 0.0293, 0.0194, 0.4769], ["O", 0.7043, 0.9129, 0.8306], ["Al", 0.0051, 0.516, 0.5216], ["O", 0.0268, 0.5227, 0.8786], ["O", 0.4587, 0.9417, 0.7469], ["O", 0.6905, 0.1255, 0.8712], ["O", 0.8245, 0.3217, 0.8139], ["Al", 0.5041, 0.6087, 0.5589], ["O", 0.3769, 0.6306, 0.8603], ["O", 0.8682, 0.7123, 0.6073], ["Al", 0.7303, 0.0434, 0.5768], ["Al", 0.5628, 0.0779, 0.7284], ["O", 0.1466, 0.0447, 0.5454], ["Sc", 0.5208, 0.3393, 0.7516], ["O", 0.2106, 0.216, 0.6798], ["Sc", 0.2186, 0.033, 0.6635], ["Sc", 0.0197, 0.648, 0.8318], ["Sc", 0.0734, 0.8353, 0.9095], ["O", 0.1318, 0.4787, 0.7163], ["O", 0.9102, 0.5652, 0.7865], ["Sc", 0.9172, 0.29, 0.5794], ["Sc", 0.3848, 0.0509, 0.8062], ["O", 0.58, 0.5151, 0.4688], ["Sc", 0.8829, 0.9735, 0.8417], ["Sc", 0.0236, 0.8032, 0.6045], ["O", 0.4095, 0.4178, 0.7027], ["Al", 0.3219, 0.3343, 0.6636], ["Sc", 0.5901, 0.8372, 0.7814], ["O", 0.2119, 0.7807, 0.4797], ["O", 0.9211, 0.3733, 0.7252], ["O", 0.9527, 0.8641, 0.5482], ["O", 0.3646, 0.9478, 0.5279], ["O", 0.3511, 0.4129, 0.7834], ["O", 0.8767, 0.1075, 0.5587], ["Sc", 0.7846, 0.5528, 0.6013], ["Al", 0.9113, 0.037, 0.6532], ["Sc", 0.3994, 0.2573, 0.9002], ["O", 0.3722, 0.6511, 0.6905], ["Al", 0.1117, 0.5227, 0.6087], ["Sc", 0.6894, 0.9018, 0.678], ["Al", 0.854, 0.9874, 0.7477], ["O", 0.0775, 0.0175, 0.8868], ["O", 0.6745, 0.9168, 0.5488], ["O", 0.6094, 0.146, 0.5919], ["O", 0.2271, 0.9411, 0.8169], ["Al", 0.8219, 0.2481, 0.7116], ["O", 0.0074, 0.3623, 0.5374], ["Al", 0.2286, 0.3353, 0.8117], ["Sc", 0.8651, 0.4679, 0.908], ["O", 0.5434, 0.2194, 0.9489], ["Al", 0.9909, 0.0142, 0.5322], ["O", 0.756, 0.3717, 0.5749], ["O", 0.1496, 0.5913, 0.7897], ["O", 0.8737, 0.9401, 0.696], ["O", 0.2103, 0.4191, 0.6355], ["O", 0.689, 0.9722, 0.7425], ["O", 0.5057, 0.4335, 0.8962], ["O", 0.2827, 0.3919, 0.8613], ["O", 0.7567, 0.5548, 0.8674], ["Sc", 0.5861, 0.3491, 0.6004], ["Sc", 0.791, 0.7591, 0.5412], ["O", 0.3858, 0.3703, 0.9829], ["O", 0.5523, 0.0344, 0.6726], ["O", 0.5113, 0.6655, 0.9659], ["O", 0.2177, 0.8322, 0.5868], ["O", 0.0566, 0.9813, 0.6373], ["Sc", 0.7348, 0.5069, 0.7939], ["O", 0.5774, 0.7649, 0.7012], ["Sc", 0.5394, 0.8754, 0.5076], ["O", 0.6617, 0.2251, 0.7187], ["O", 0.4717, 0.1659, 0.7637], ["O", 0.3605, 0.9052, 0.4386], ["Sc", 0.2154, 0.5515, 0.8923], ["O", 0.918, 0.9052, 0.7879], ["Al", 0.9482, 0.2437, 0.7917], ["O", 0.8854, 0.3809, 0.9805], ["O", 0.7353, 0.055, 0.9543], ["O", 0.2554, 0.1955, 0.923], ["Sc", 0.5736, 0.9587, 0.8734], ["Sc", 0.2877, 0.5524, 0.7416], ["Al", 0.1303, 0.1067, 0.932], ["O", 0.2341, 0.5297, 0.9519], ["O", 0.6375, 0.4925, 0.6403], ["O", 0.046, 0.5451, 0.4699], ["O", 0.8719, 0.8768, 0.4419], ["O", 0.4656, 0.8832, 0.8284], ["O", 0.553, 0.0105, 0.4668], ["Sc", 0.3096, 0.7692, 0.8239], ["Sc", 0.4452, 0.4762, 0.8401], ["O", 0.1176, 0.6642, 0.6366], ["Sc", 0.7433, 0.7365, 0.8553], ["O", 0.25, 0.1748, 0.4658], ["O", 0.9229, 0.8029, 0.8678], ["O", 0.6543, 0.6574, 0.5702], ["O", 0.3434, 0.0467, 0.615], ["Al", 0.4904, 0.1132, 0.6281], ["O", 0.8761, 0.3933, 0.4415], ["O", 0.7007, 0.7638, 0.481], ["O", 0.8796, 0.8832, 0.9854], ["O", 0.0163, 0.1929, 0.9561], ["O", 0.4457, 0.2669, 0.6364], ["O", 0.4507, 0.1055, 0.8644], ["O", 0.6277, 0.4916, 0.7407], ["O", 0.5334, 0.4485, 0.5524], ["O", 0.5966, 0.3687, 0.8168], ["O", 0.8507, 0.5691, 0.5326], ["O", 0.0768, 0.3469, 0.7907], ["Al", 0.7066, 0.281, 0.8486], ["O", 0.9917, 0.1221, 0.824], ["O", 0.6579, 0.6767, 0.8018], ["O", 0.9734, 0.4372, 0.6229], ["O", 0.7105, 0.2826, 0.4806], ["O", 0.3822, 0.3763, 0.4449], ["O", 0.376, 0.6371, 0.5924], ["O", 0.7599, 0.3167, 0.9021], ["O", 0.7793, 0.9839, 0.6262], ["Al", 0.1382, 0.0638, 0.8361], ["Sc", 0.2879, 0.723, 0.6387], ["Sc", 0.2302, 0.0091, 0.4848], ["O", 0.1176, 0.5874, 0.5563], ["O", 0.8885, 0.1465, 0.7501], ["Al", 0.0284, 0.481, 0.76], ["Al", 0.2723, 0.9784, 0.571], ["Sc", 0.0576, 0.3527, 0.676], ["O", 0.9055, 0.1991, 0.6636], ["Sc", 0.5873, 0.594, 0.9185], ["O", 0.3749, 0.718, 0.7661], ["O", 0.4454, 0.7073, 0.519], ["O", 0.6181, 0.7774, 0.8956], ["O", 0.3729, 0.8598, 0.9852], ["Al", 0.6917, 0.183, 0.9254], ["O", 0.1632, 0.7295, 0.8689], ["Sc", 0.2689, 0.7149, 0.5368], ["O", 0.7434, 0.5411, 0.9528], ["O", 0.2987, 0.8772, 0.6818], ["Sc", 0.6911, 0.4412, 0.5108]]}, "definitions": "The barrier for holes is the channel's valence edge less the insulator's, and that for electrons is the insulator's conduction edge less the channel's. By our own rule, the glass's valence edge passes over one filled level for every 20 anions, which in oxides usually puts it 0.2 to 0.7 eV under the highest, and with nitrogen can put it further. Its conduction edge passes over up to as many empty levels that are spread over fewer than ten atoms.", "run_times": ["r²SCAN and HSE06 on the channel's crystal in our DFT code (8 atoms): 26 s on 16 vCPUs (Intel Xeon).", "melt, quench and vibrations of the glass with PET-MAD, 6 runs (115 atoms): 2,468 to 2,528 s each on 4 vCPUs (AMD EPYC).", "r²SCAN relaxation of the glass in our DFT code, 6 runs (115 atoms): 87 to 407 s each on 16 vCPUs (AMD EPYC, Intel Xeon).", "levels of the glass in our DFT code, once with HSE06 and twice with dielectric-dependent PBE0, 6 runs (115 atoms): 326 to 812 s each on 16 vCPUs (AMD EPYC, Intel Xeon).", "melt and quench of the insulator on the channel with PET-MAD, 10 runs (229 atoms): 673 to 4,716 s each on 16 vCPUs (AMD EPYC, Intel Xeon).", "r²SCAN relaxation of the stack in our DFT code, 10 runs (229 atoms): 93 to 217 s each on 16 vCPUs (AMD EPYC)."]}